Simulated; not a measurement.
{"formula": "Co7As4", "space_group": "Amm2", "property": "magnetic ground state among collinear orders", "method": {"name": "r²SCAN", "program": "dft", "known_error": "On metals of V to Ni other than oxides and halides in our tests, it told rightly whether a magnet has a net moment or is an antiferromagnet in 82 of 96, made strong magnets' net moments 14% too large on average, and gave moments to 13 of 22 that have no magnetic order. Its competing phases and elements may have used any of our builds. Put on one zero, their energies agreed within 0.13 meV per atom in nine of ten, but about one magnetic run in fifty ended in another state."}, "notes": ["The moments are spins alone, and a site's is that within a sphere whose radius is about 0.4 of its atom's shortest bond.", "A label such as Co2 counts that element's sites, in the structure's order.", "Moments that are too large can reverse the polarisation's sign, as they do in iron.", "r²SCAN puts the magnetic metals Cr, Fe and Co too low in energy beside many of their compounds, so one that has been made can seem unstable, most of all where that element is among its competing phases.", "In our tests r²SCAN made most magnetic metals' net moments too large, a few by over half. A weak moment can be several times too large, and even a large one may not be real."], "caution": "Some of these results are doubtful; see the notes after them.", "values": {"magnetic_order": "ferrimagnetic", "kind_of_order_is_decided_in_this_method": false, "net_moment_μB_per_formula_unit": 0.46, "magnetisation_T": 0.039, "site_moments_μB": {"Co2": 2.12, "Co1": -0.6, "Co4": -0.61, "Co3": 0.1, "Co5": -0.16, "As2": 0.03, "As3": 0.03}, "spin_polarisation_at_fermi_level_percent": -3, "list_of_orders": [{"order": "spins opposed in all of the Co–Co pairs at 3.37 Å and 2/3 at 3.43 Å", "energy_meV_per_magnetic_atom": -103}, {"order": "spins opposed in none of the Co–Co pairs at 3.37 Å and 2/3 at 3.43 Å", "energy_meV_per_magnetic_atom": -99}, {"order": "parallel spins on Co with the smaller Co opposed", "energy_meV_per_magnetic_atom": -86}, {"order": "spins opposed in all of the Co–Co pairs at 3.37 Å and none at 3.43 Å", "energy_meV_per_magnetic_atom": -80}, {"order": "the ground state's order (spins opposed in none of the Co–Co pairs at 3.37 Å and all at 3.43 Å)", "energy_meV_per_magnetic_atom": -48}, {"order": "parallel spins", "energy_meV_per_magnetic_atom": 0}]}, "structure": {"cell": {"a": 3.4, "b": 6.851, "c": 11.721}, "sites": [["Co", "2a", 0, 0, 0], ["Co", "2a", 0, 0, 0.4821], ["Co", "2b", 0.5, 0, 0.6596], ["Co", "4d", 0, 0.1954, 0.1962], ["Co", "4e", 0.5, 0.2019, 0.8651], ["As", "2a", 0, 0, 0.7967], ["As", "2b", 0.5, 0, 0.2875], ["As", "4e", 0.5, 0.2243, 0.0556]], "relaxed_in": "r²SCAN", "starting_structure": "a calculated one from the Alexandria database"}, "ground_state": {"method": "r²SCAN", "program": "dft", "energy_above_hull_meV_per_atom": 151}, "notes_on_the_results": {"notes": ["By their coarse meshes of k-points, the list's energies can be several meV off.", "The polarisation is averaged over about 0.1 eV, and is negative since it favours the minority spin.", "The crystal's relaxation began in space group P-6m2 with 11 atoms in the primitive cell, and didn't keep that symmetry.", "The magnetic order is undecided, since the lowest states are too close to rank with confidence. One of them has opposed spins and no net moment, and the values are for another. Spins are parallel out to 2.68 Å, and opposed in all of the Co2–Co4 pairs at 3.26 Å and in none of the Co1–Co1 pairs at 3.40 Å. That leaves out the Co atoms with smaller moments.", "This is the lowest state found from 11 collinear starts. The list's distances and energies, per magnetic atom, are from rougher runs with fewer k-points, on the structure relaxed from parallel spins. With the two compared states relaxed and with the full k-points, the best other state whose large spins aren't parallel lies 2.0 meV per magnetic atom higher. The list leaves out further states, from −78 up. The atoms that count as magnetic here are 4/7 of the Co.", "By our own fit to the orders' energies, the couplings compete. So a non-collinear order, which this search leaves out, is likely to be lower."]}}